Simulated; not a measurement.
{"formula": "Ru2AuGa3", "space_group": "P4/mmm", "property": "optical response and colour of a metal", "method": {"name": "r²SCAN", "program": "dft", "known_error": "In our tests on 21 metals, its reflectance near 633 nm missed the measured one by 4 percentage points in the median, but by 19 to 28 in copper, TiN and AuAl₂, and in an earlier test by 38 in VN."}, "notes": ["The spectrum is that of independent particles, without local fields or spin–orbit coupling. The free electrons' damping isn't calculated, but taken as 0.1 eV. The transitions between bands are smeared by 0.1 eV, and their lifetimes, which would smooth peaks and dips, are left out.", "A reflectance is a flat surface's at normal incidence, and the colour is that of its mirror reflection in daylight. They and ε are means over polarisations. The film is free-standing and has that mean ε, and the sunlight is AM1.5G. The sphere is far smaller than the wavelength, and a value for a range is a mean over photon energy. The dip is the lowest clear local minimum from 390 to 750 nm, and its place is only rough.", "The lowest plasmon is taken as the first energy at which ε₁ rises through zero with an ε₂ under 2, or under 5 if that zero is sharp. The strongest peak of energy loss can lie far higher. Over 8 eV ε₁ often grazes zero, so the plasmon can be many eV wide, and another zero could have counted. Its energy hasn't been tested against measurement."], "structure": {"cell": {"a": 3.111, "c": 8.934}, "sites": [["Ru", "2g", 0, 0, 0.3322], ["Au", "1a", 0, 0, 0], ["Ga", "1d", 0.5, 0.5, 0.5], ["Ga", "2h", 0.5, 0.5, 0.1906]], "relaxed_in": "r²SCAN", "starting_structure": "a calculated one from the Alexandria database"}, "values": {"unscreened_plasma_energy_of_free_electrons_eV": 5.15, "least_unscreened_plasma_energy_over_polarisations_eV": 4.03, "polarisation_of_plasmon_and_onset": "across c", "lowest_plasmon_eV": 18.89, "interband_onset_eV": null, "reflectance_percent": {"450 nm": 46, "550 nm": 47, "633 nm": 49, "650 nm": 49}, "permittivity_at_633_nm": {"ε1": 2.0, "ε2": 17}, "dip_in_reflectance": {"wavelength_nm": 410, "reflectance_percent": 41}, "interband_ε2": {"0.5 eV": 32, "0.75 eV": 26, "1 eV": 24, "1.25 eV": 16, "1.5 eV": 18, "2 eV": 17, "3 eV": 11, "5 eV": 11}, "colour_CIELAB": {"L*": 74, "a*": 1, "b*": 2, "C*": 3}, "sunlight_absorbed_by_an_opaque_piece_percent": 45, "daylight_through_a_10_nm_film_percent": 28, "width_of_hyperbolic_range_eV": 0.0, "absorption_of_a_small_sphere_in_water_um2_per_um3": {"400 to 700 nm": 16, "700 to 1350 nm": 6.9}, "mean_interband_ε2_from_800_to_2500_nm": 22}, "ground_state": {"method": "r²SCAN", "program": "dft", "energy_above_hull_meV_per_atom": 58, "magnetic_order": "none"}, "notes_on_the_results": {"notes": ["The free electrons' plasma energy is 5.15 eV (5.6 across c and 4.0 along c). The plasmon is given for light polarised across c, where the crystal conducts best. That polarisation's ε₁ first rises through zero at 1.65 eV, but with an ε₂ of 15 that is too damped to count as a plasmon. The lowest zero that is sharp, or has little loss, is the plasmon at 18.89 eV.", "Up to 8 eV, the mean ε₂ of the transitions between bands has a local peak of 11 at 5.2 eV. For light polarised across c, the ε₂ of the transitions between bands is already over 1 at 0.3 eV, the lowest energy that is looked at, so no onset is given. A clear window, in which it stays under 1 just above the plasmon, is looked for only where the plasmon lies under 5 eV.", "At 633 nm, depending on the polarisation, it reflects 48% across c and 51% along c, a contrast of 3 points.", "The absorption of a small sphere of it in water has no strong, clear peak between 0.5 and 5 eV, but rises to 40 μm² per μm³ by 5 eV. The sphere's plasmon needs ε₁ near −3.5 and a small ε₂.", "From 0.96 eV to 1.65 eV, ε₁ is negative for one polarisation and positive for another, and that is the widest of several such stretches. But to count as hyperbolic it has to be larger in size than ε₂ in both, and no such range is 0.05 eV wide. Within that stretch it comes nearest at 1.36 eV, where ε is −6.3 + 15i across c and 9.0 + 21i along c."]}, "run_times": {"this_property": ["r²SCAN single point with independent-particle optics (6 atoms, 726 k-points, 363-point k-mesh for the optics, 84 bands, k·p interpolation between the k-points): 48 s on 4 vCPUs (AMD EPYC)."]}}